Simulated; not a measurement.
{"formula": "SbAs3Se6", "space_group": "P2_1/m", "property": "Mössbauer parameters", "of": {"nucleus": "121Sb"}, "method": {"name": "r²SCAN+rVV10", "program": "dft", "known_error": "In our tests its isomer shifts missed 16 measured ones by 0.5 mm/s on average, and its quadrupole couplings missed 83 measured ones of various elements, three of them Sb's, by 10% in the median."}, "notes": ["The parameters are for atoms at rest. Velocities are for the γ ray of 37.13 keV. The coupling is eQVzz, for the ground level's tabulated quadrupole moment Q of −543 mb (Stone, IAEA, INDC(NDS)-0833, 2021).", "The isomer shift is against InSb, from the density at the nucleus by a straight line that is fitted to the measured shifts of 16 sites. In our tests that line put InSb itself at +0.47 mm/s, and not at zero. How well it ranks similar crystals hasn't been tested.", "Spin–orbit coupling is left out, which can move the gradients at and beside Sb. In our tests it moved some heavy elements' by next to nothing, and Bi's in Bi₂Se₃ by over half.", "The remaining notes are on the crystal's structure and ground state.", "Without spin–orbit coupling, a narrow gap in r²SCAN+rVV10 of a compound of Sb, Te, Hg or Tl can be too wide as well as too narrow."], "structure": {"cell": {"a": 11.642, "b": 3.809, "c": 12.126, "beta": 107.32}, "sites": [["Sb", "2e", 0.1679, 0.25, 0.4781], ["As", "2e", 0.3645, 0.25, 0.947], ["As", "2e", 0.5882, 0.25, 0.6299], ["As", "2e", 0.9143, 0.25, 0.1488], ["Se", "2e", 0.14, 0.25, 0.9928], ["Se", "2e", 0.2532, 0.25, 0.2959], ["Se", "2e", 0.5602, 0.25, 0.8944], ["Se", "2e", 0.6041, 0.25, 0.437], ["Se", "2e", 0.7385, 0.25, 0.2149], ["Se", "2e", 0.984, 0.25, 0.6312]], "relaxed_in": "r²SCAN+rVV10", "starting_structure": "a calculated one from the Alexandria database"}, "values": {"sites": {"Sb": {"isomer_shift_mm_per_s": -5.74, "quadrupole_coupling_mm_per_s": 5.91, "Vzz_1e21_V_per_m2": -13.5, "asymmetry": 0.53, "Vzz_axis": "at 56° to its shortest bond (to Se)"}}}, "ground_state": {"method": "r²SCAN+rVV10", "program": "dft", "energy_above_hull_meV_per_atom": 27, "magnetic_order": "none"}, "notes_on_the_results": {"notes": ["By Löwdin's projections, Sb's valence shell holds 1.88 s and 2.51 p electrons, of which the p orbital along the axis of Vzz holds 0.91 electrons, and the two across it 0.80 each on average. These counts move charge from anions to cations, so they compare only between sites with like neighbours, and to about 0.03 electron. In our tests an imbalance of under 0.2 electron followed the gradient poorly. In a few test crystals an s electron was worth about −19 mm/s of shift, and a p electron +1."]}, "run_times": {"this_property": ["r²SCAN+rVV10 single point with electric field gradients (20 atoms, 72 k-points): 17 s on 16 vCPUs (AMD EPYC).", "r²SCAN+rVV10 single point (20 atoms, 72 k-points): 27 s on 16 vCPUs (AMD EPYC).", "Together these used 12 vCPU-minutes."]}}